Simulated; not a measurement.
{"formula": "HgZnS2", "space_group": "Pmn2_1", "property": "band gap under pressure", "method": {"name": "r²SCAN, from cells of slightly less and more volume with the shape and atoms relaxed, at 0 K", "program": "dft", "known_error": "In our tests of r²SCAN on nine mostly stiff crystals without moments, the gap's dE/d ln V was on average 1.0 eV from the measured one and its dE/dP 7 meV per GPa, though a soft crystal's error per GPa can be many times that."}, "notes": ["The slopes leave out spin–orbit coupling, which can change them."], "caution": "The crystal's structure or ground state is in some doubt; see the notes after the results.", "values": {"gap_slope_with_pressure_meV_per_GPa": 34.3, "gap_slope_with_log_volume_eV": -2.28, "least_direct_gap_slope_with_log_volume_eV": -2.28, "hydrostatic_bulk_modulus_GPa": 66.5}, "structure": {"cell": {"a": 3.957, "b": 7.012, "c": 6.495}, "sites": [["Hg", "2a", 0, 0.1002, 0], ["Zn", "2a", 0, 0.4212, 0.4962], ["S", "2a", 0, 0.1066, 0.6062], ["S", "2a", 0, 0.4409, 0.1331]], "relaxed_in": "r²SCAN", "starting_structure": "a calculated one from the Alexandria database"}, "ground_state": {"method": "r²SCAN", "program": "dft", "energy_above_hull_meV_per_atom": 39, "band_gap_eV": 0.89, "band_gap_with_spin_orbit_eV": 0.88, "magnetic_order": "none"}, "notes_on_the_results": {"notes": ["With 2% less and more volume (steps of 0.02 in ln V), and the shape and atoms relaxed, the pressure changes by +1.39 and −1.27 GPa, which is a bulk modulus of 66.5 GPa. Each 1% of volume changes a by 0.39%, b by 0.27% and c by 0.34%.", "The r²SCAN gap changes by +46 meV when squeezed and by −46 meV when stretched, so dE/d ln V is −2.28 eV and dE/dP is 34.3 meV per GPa.", "The gap stays direct, so the least direct gap has nearly the same slope.", "The remaining notes are on the crystal's structure and ground state.", "Another structure of this formula, one built by analogy in space group P-4m2, lies 5 meV per atom below the crystal.", "Without spin–orbit coupling, a narrow gap in r²SCAN of a compound of Sb, Te, Hg or Tl can be too wide as well as too narrow."]}, "run_times": {"this_property": ["r²SCAN relaxation in a fixed cell, 6 runs (8 atoms, 224 k-points): from 7 s (3 steps) to 20 s (5 steps) on 16 vCPUs, summing to 79 s.", "r²SCAN single point with band energies, 3 runs (8 atoms, 128 k-points, bands at 58 k-points): 10 to 13 s each on 4 vCPUs, summing to 33 s.", "Together these used 23 vCPU-minutes."]}}